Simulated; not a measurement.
{"formula": "LaMgFeSnO6", "space_group": "Pc", "property": "band gap", "method": {"name": "HSE06, without phonons or spin–orbit coupling, but for the values that name the coupling", "program": "dft", "known_error": "In our tests on 44 magnetic insulators of 3d metals, HSE06 missed the measured gap, mostly an edge of absorption, by 0.7 eV on average, and was usually too wide."}, "notes": ["Whether the gap is direct is judged in the zone of the magnetic cell, which is twice as large as the crystal's primitive cell and folds its bands.", "Excitations within a partly filled d shell can absorb light far below this gap.", "That is with the moments along c, and is only an estimate, since a magnet's band edges may be other states in the two methods.", "The remaining notes are on the crystal's structure and ground state.", "r²SCAN+U can choose the wrong magnetic order, or give one to a crystal that really has none."], "structure": {"cell": {"a": 5.405, "b": 5.596, "c": 9.48, "beta": 124.35}, "sites": [["Mg", "2a", 0, 0.1913, 0], ["La", "2a", 0.4612, 0.2876, 0.501], ["Fe", "2a", 0.2233, 0.2485, 0.7524], ["Sn", "2a", 0.7206, 0.2502, 0.2487], ["O", "2a", 0.0637, 0.0188, 0.3159], ["O", "2a", 0.3434, 0.4438, 0.1882], ["O", "2a", 0.4347, 0.0279, 0.6902], ["O", "2a", 0.6148, 0.2788, 1.001], ["O", "2a", 0.8828, 0.1944, 0.5035], ["O", "2a", 0.9737, 0.442, 0.8148]], "relaxed_in": "r²SCAN+U (U = 2.5 eV on Fe)", "starting_structure": "a guess, made by putting other elements into a known structure and scaling its cell"}, "values": {"band_gap_eV": 3.76, "gap_type": "indirect, but nearly direct", "least_direct_gap_eV": 3.78, "band_gap_with_spin_orbit_eV": 3.75, "sizes_of_the_largest_moments_within_atomic_spheres_μB": {"Fe": 4.02}}, "ground_state": {"method": "r²SCAN+U", "program": "dft", "energy_above_hull_meV_per_atom": 133, "band_gap_eV": 2.75, "band_gap_with_spin_orbit_eV": 2.74, "magnetic_order": "antiferromagnetic"}, "notes_on_the_results": {"notes": ["The gap with spin–orbit coupling is HSE06's, less the 0.01 eV that the coupling takes from the gap in r²SCAN+U on this structure."]}, "run_times": {"this_property": ["HSE06 single point with band energies (40 atoms, 16 k-points, bands at 2 k-points, spin-polarised): 97 s on 32 vCPUs (AMD EPYC)."]}}